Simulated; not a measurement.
{"material": "amorphous SiO₂/largely crystalline HfO₂ with an oxide layer of 75% Ga and 25% C", "family": "dipole layers between amorphous silica and largely crystalline hafnia", "design": {"dopant": "C", "codopant": "Ga", "share": 75}, "added_cations_1e14_per_cm2": {"C": 1.81, "Ga": 5.44}, "method": "Learned potentials made this structure. NEP89 quenched the two films, and PET-MAD relaxed them, and then, with every mass set to 25 u, melted the middle of the stack at 5000 K, held it at 3200 K for 4.5 ps, cooled it to 1400 K in 9 ps and then to 100 K, and relaxed it. r²SCAN at 500 eV (PAW, Γ point, dipole correction) then relaxed it for up to 12 steps, towards 0.12 eV/Å. Atoms tagged 0 stayed where the potentials put them, and those tagged 2 moved as one body. The undoped stacks' and crystalline oxides' values were calculated beforehand in the DFT code, with the same PAW files. A threshold shift is the vacuum step of a blank, which is the same stack with a layer of HfO₂, less this stack's. In trials with C alone, no chain of bonds joined the silica to the hafnia in 12 of 16 cells. The shift of such a cell is that of two separate faces with the oxide between them, and not of a bonded gate stack. About half of the carbon was free CO₂.", "check_against_measurements": "This method missed its check: for six elements, differences between mean shifts were 0.32 V off, where 0.25 was allowed and predicting no change gives 0.44. That supports a large change's direction, and not its size. The other quantities are unchecked. No measured shift was compared for C. No measured shift was compared for Ga.", "limits": "There is no silicon channel, gate metal or fixed charge, and the layer was put at the interface by hand. The potentials have no explicit long-range electrostatics. PET-MAD's energies favour large dipoles more than r²SCAN's do, so it probably exaggerates differences between layers. The slab's free faces can set its gap. The melt's height is fixed by an assumed volume for each oxide, which the added thickness mostly repeats.", "note": "This is one small glass. Its step scatters from glass to glass by 0.6 to 1.2 V, depending on the layer, so only the mean of many is a prediction. A state's shares are as the DFT code divides it among the atoms, and another division would give other shares.", "zero_of_the_shifts": "The blank only adds HfO₂ to HfO₂, which should shift nothing, yet its vacuum step lies 0.26 ± 0.05 V from that of the stack with no layer, for an unknown cause. So the zero of these shifts is unsure by about that much, and those from the blank were mostly more negative than the measured ones.", "threshold_shift_of_all_cells_V": {"mean": 0.051, "standard_error": 0.082, "cells": 126, "mean_from_the_stack_with_no_layer": 0.314}, "r2SCAN": {"vacuum_step_hafnia_less_silica_eV": -1.322, "slab_gap_eV": 4.246, "highest_filled_state_shares": {"O": 0.95, "Si": 0.0, "Hf": 0.04, "Ga": 0.01, "C": 0.0}, "lowest_empty_state_shares": {"O": 0.46, "Si": 0.0, "Hf": 0.48, "Ga": 0.05, "C": 0.0}, "threshold_shift_V": 0.231, "largest_force_left_eV_per_angstrom": 0.093, "dopants": {"C": {"effective_coordination_number": 2.97, "oxygen_bond_angstrom": 1.284, "share_of_its_oxygens_on_Si": 0.0, "share_of_its_oxygens_on_Hf": 0.67}, "Ga": {"effective_coordination_number": 3.78, "oxygen_bond_angstrom": 1.845, "share_of_its_oxygens_on_Si": 0.1, "share_of_its_oxygens_on_Hf": 0.75}}, "Si_O_Si_bridges": 47, "oxygens_on_one_Si": 2, "O_O_bonds": 0}, "structure_from_the_learned_potentials": {"cell_angstrom": [10.5, 10.5, 29.0], "elements": "O O O Si O O Si Si O O O O O O Si O O Si Si O O O Si O O Si Si Si Si O O O Si Si O O O O O O O O O Si O Si O O O O O O Si Si Si O Si O Si O Si O O Si O Si Si O O O O O O O Hf Hf O O O Hf O O O Hf O Hf Hf O O O O Hf O Hf O O Hf O Hf O Hf O O Hf O Hf O O O O O O Hf O O O O Hf Hf Hf O O O O O Hf O Hf O O O Hf Hf Hf O O Hf O Hf O O O O O O O Ga O C O O O Ga O O O O O Ga Ga Ga O O Ga C", "tags": "010101000100110001111001111100000010100001110011001100111000000011110011212111122111122221111111211112222122122221112211222111121211211221221121111111111111111111111", "positions_angstrom": [[1.491, 1.993, 8.743], [2.095, 4.382, 10.04], [9.067, 2.102, 5.237], [4.797, 9.163, 11.479], [9.126, 8.83, 7.394], [2.514, 6.151, 12.007], [10.117, 4.784, 8.118], [3.852, 3.66, 6.406], [1.049, 8.034, 7.461], [5.03, 8.288, 10.15], [8.272, 7.332, 5.394], [5.706, 0.946, 7.964], [7.396, 2.184, 9.625], [0.296, 10.145, 8.94], [5.2, 6.271, 7.02], [8.322, 10.027, 5.199], [3.523, 3.583, 7.966], [0.676, 0.98, 9.738], [1.924, 4.701, 11.629], [0.376, 4.571, 12.06], [8.799, 8.996, 11.684], [2.605, 4.09, 5.494], [10.39, 8.672, 8.397], [1.638, 0.582, 11.007], [9.102, 6.374, 11.633], [8.418, 2.176, 10.889], [7.563, 9.986, 11.393], [9.53, 4.856, 11.245], [1.323, 4.971, 5.868], [8.034, 4.657, 5.591], [4.728, 7.453, 6.015], [4.507, 6.543, 8.468], [7.152, 0.854, 8.715], [3.943, 8.838, 6.31], [2.503, 7.78, 9.968], [4.949, 4.838, 6.316], [9.901, 4.769, 9.679], [9.481, 3.463, 7.415], [6.614, 1.457, 5.518], [8.233, 0.871, 7.496], [0.058, 4.29, 5.129], [7.31, 10.109, 9.762], [3.179, 1.16, 13.133], [3.871, 7.873, 9.103], [1.112, 4.947, 7.496], [1.286, 8.006, 5.849], [9.89, 1.742, 10.344], [3.498, 2.314, 10.42], [4.82, 10.1, 5.884], [6.773, 6.34, 7.282], [8.476, 3.659, 11.556], [10.013, 7.759, 9.656], [9.26, 3.594, 5.797], [5.319, 1.043, 6.374], [2.661, 3.077, 9.24], [2.696, 5.504, 17.798], [3.117, 1.091, 11.437], [9.29, 6.03, 7.479], [9.034, 8.709, 5.77], [0.013, 8.662, 5.121], [8.076, 6.075, 6.398], [2.578, 8.879, 5.46], [1.52, 6.485, 5.371], [8.101, 0.973, 5.873], [9.544, 2.156, 15.124], [2.296, 7.678, 11.583], [9.793, 7.81, 11.259], [0.763, 8.086, 11.934], [3.565, 8.89, 7.889], [4.25, 2.17, 5.978], [6.255, 9.358, 12.16], [7.918, 0.996, 11.908], [6.991, 5.339, 23.173], [5.608, 9.021, 16.814], [4.279, 5.576, 23.273], [1.387, 7.051, 18.442], [5.438, 5.047, 17.856], [2.471, 6.569, 20.183], [4.798, 0.861, 15.406], [4.395, 1.674, 23.312], [8.303, 0.225, 23.315], [5.495, 2.147, 17.606], [7.163, 10.085, 19.683], [8.936, 8.882, 19.359], [7.881, 7.187, 19.026], [7.06, 7.267, 22.487], [1.496, 3.532, 21.704], [5.357, 7.289, 23.706], [0.076, 3.456, 23.292], [7.849, 1.824, 18.288], [10.361, 5.907, 17.704], [5.662, 2.54, 15.465], [9.684, 9.614, 14.929], [6.506, 0.206, 17.914], [8.407, 1.374, 20.966], [5.638, 2.924, 13.561], [9.653, 9.047, 23.108], [7.861, 3.375, 15.81], [6.732, 3.557, 18.478], [4.967, 7.277, 19.068], [3.761, 2.045, 19.122], [8.119, 8.025, 23.879], [8.406, 6.149, 21.342], [9.269, 5.076, 22.867], [5.786, 1.923, 21.879], [9.59, 1.681, 19.307], [2.809, 2.083, 22.231], [4.989, 5.363, 21.458], [10.434, 10.297, 19.598], [2.424, 4.989, 22.71], [3.073, 10.465, 23.472], [8.578, 8.98, 21.398], [6.481, 3.845, 21.725], [1.789, 0.19, 15.866], [2.736, 3.724, 20.046], [8.197, 9.594, 17.536], [10.352, 6.736, 23.353], [4.268, 8.903, 22.942], [9.795, 4.216, 16.836], [6.555, 6.764, 17.493], [4.726, 3.624, 23.787], [5.587, 10.484, 23.433], [8.114, 3.263, 22.771], [2.273, 0.749, 19.697], [2.615, 8.724, 18.363], [9.164, 5.595, 19.534], [4.726, 0.101, 18.974], [9.48, 1.768, 22.649], [10.022, 3.582, 18.718], [0.301, 0.319, 23.26], [7.738, 4.039, 20.172], [1.387, 10.336, 18.055], [6.923, 0.083, 21.807], [4.032, 5.373, 19.439], [10.419, 1.143, 17.424], [2.972, 7.317, 23.168], [1.782, 0.187, 21.739], [10.444, 7.292, 19.907], [1.388, 6.794, 21.961], [5.893, 8.738, 21.539], [0.374, 1.901, 21.102], [0.094, 5.007, 21.199], [0.93, 8.763, 22.075], [3.369, 9.346, 21.157], [0.94, 4.088, 15.89], [3.506, 8.541, 12.306], [3.312, 0.072, 14.846], [2.722, 2.402, 17.581], [8.302, 2.19, 15.441], [7.492, 1.231, 15.456], [5.007, 7.084, 16.024], [0.147, 8.622, 17.572], [10.46, 0.545, 15.617], [4.314, 0.112, 11.021], [2.638, 3.648, 12.536], [7.96, 7.171, 16.137], [5.225, 3.457, 19.852], [3.883, 3.623, 15.381], [2.574, 3.998, 16.645], [9.086, 8.56, 16.24], [3.846, 3.015, 13.576], [7.968, 5.019, 17.775], [3.894, 8.818, 15.262], [4.144, 8.884, 19.513], [4.819, 8.337, 16.006]]}, "structure_after_r2SCAN": {"cell_angstrom": [10.5, 10.5, 29.0], "elements": "O O O Si O O Si Si O O O O O O Si O O Si Si O O O Si O O Si Si Si Si O O O Si Si O O O O O O O O O Si O Si O O O O O O Si Si Si O Si O Si O Si O O Si O Si Si O O O O O O O Hf Hf O O O Hf O O O Hf O Hf Hf O O O O Hf O Hf O O Hf O Hf O Hf O O Hf O Hf O O O O O O Hf O O O O Hf Hf Hf O O O O O Hf O Hf O O O Hf Hf Hf O O Hf O Hf O O O O O O O Ga O C O O O Ga O O O O O Ga Ga Ga O O Ga C", "tags": "010101000100110001111001111100000010100001110011001100111000000011110011212111122111122221111111211112222122122221112211222111121211211221221121111111111111111111111", "positions_angstrom": [[1.491, 1.993, 8.743], [2.118, 4.341, 10.082], [9.067, 2.102, 5.237], [4.799, 9.124, 11.395], [9.126, 8.83, 7.394], [2.61, 6.136, 11.999], [10.117, 4.784, 8.118], [3.852, 3.66, 6.406], [1.049, 8.034, 7.461], [5.073, 8.146, 10.162], [8.272, 7.332, 5.394], [5.706, 0.946, 7.964], [7.417, 2.179, 9.631], [0.334, 10.121, 8.985], [5.2, 6.271, 7.02], [8.322, 10.027, 5.199], [3.523, 3.583, 7.966], [0.712, 0.974, 9.76], [2.0, 4.676, 11.675], [0.442, 4.607, 12.1], [8.774, 8.95, 11.666], [2.605, 4.09, 5.494], [10.39, 8.672, 8.397], [1.722, 0.671, 11.022], [9.105, 6.338, 11.623], [8.445, 2.155, 10.89], [7.567, 9.974, 11.371], [9.595, 4.836, 11.255], [1.323, 4.971, 5.868], [8.034, 4.657, 5.591], [4.728, 7.453, 6.015], [4.507, 6.543, 8.468], [7.152, 0.854, 8.715], [3.943, 8.838, 6.31], [2.509, 7.772, 9.963], [4.949, 4.838, 6.316], [9.949, 4.745, 9.686], [9.481, 3.463, 7.415], [6.614, 1.457, 5.518], [8.233, 0.871, 7.496], [0.058, 4.29, 5.129], [7.312, 10.097, 9.744], [3.689, 1.222, 12.864], [3.877, 7.863, 9.1], [1.112, 4.947, 7.496], [1.286, 8.006, 5.849], [9.913, 1.713, 10.35], [3.631, 2.33, 10.315], [4.82, 10.1, 5.884], [6.773, 6.34, 7.282], [8.574, 3.619, 11.585], [10.006, 7.745, 9.646], [9.26, 3.594, 5.797], [5.319, 1.043, 6.374], [2.67, 3.074, 9.224], [3.682, 5.816, 17.256], [3.281, 1.069, 11.267], [9.29, 6.03, 7.479], [9.034, 8.709, 5.77], [0.013, 8.662, 5.121], [8.076, 6.075, 6.398], [2.578, 8.879, 5.46], [1.52, 6.485, 5.371], [8.101, 0.973, 5.873], [10.439, 2.527, 14.728], [2.313, 7.657, 11.577], [9.787, 7.773, 11.247], [0.763, 7.998, 11.924], [3.565, 8.89, 7.889], [4.25, 2.17, 5.978], [6.212, 9.431, 12.126], [7.957, 0.963, 11.893], [7.991, 5.617, 22.608], [6.575, 9.278, 16.266], [5.278, 5.854, 22.707], [2.362, 7.328, 17.904], [6.413, 5.357, 17.304], [3.475, 6.852, 19.631], [5.69, 1.054, 14.847], [5.395, 1.951, 22.747], [9.302, 0.502, 22.749], [6.448, 2.449, 16.935], [8.167, 10.376, 19.105], [9.918, 9.152, 18.796], [8.883, 7.454, 18.465], [8.06, 7.544, 21.921], [2.496, 3.81, 21.138], [6.357, 7.567, 23.14], [1.076, 3.734, 22.727], [8.809, 2.108, 17.703], [11.34, 6.186, 17.17], [6.496, 2.751, 14.749], [10.657, 9.958, 14.393], [7.493, 0.495, 17.336], [9.375, 1.668, 20.417], [6.088, 3.031, 12.841], [10.653, 9.324, 22.542], [8.647, 3.708, 15.157], [7.677, 3.834, 17.858], [5.969, 7.572, 18.509], [4.736, 2.342, 18.545], [9.119, 8.302, 23.314], [9.406, 6.427, 20.776], [10.269, 5.354, 22.301], [6.786, 2.2, 21.314], [10.542, 1.985, 18.764], [3.809, 2.36, 21.665], [5.989, 5.641, 20.892], [11.398, 10.583, 19.086], [3.424, 5.266, 22.144], [4.073, 10.743, 22.906], [9.578, 9.258, 20.832], [7.48, 4.122, 21.159], [2.687, 0.426, 15.475], [3.732, 4.019, 19.483], [9.163, 9.866, 16.958], [11.352, 7.014, 22.787], [5.268, 9.181, 22.377], [10.732, 4.529, 16.243], [7.592, 7.032, 16.922], [5.726, 3.901, 23.222], [6.586, 10.762, 22.867], [9.114, 3.541, 22.206], [3.269, 1.044, 19.15], [3.589, 9.004, 17.842], [10.157, 5.85, 18.976], [5.718, 0.397, 18.394], [10.48, 2.046, 22.084], [10.963, 3.867, 18.12], [1.301, 0.596, 22.694], [8.704, 4.322, 19.572], [2.343, 10.594, 17.565], [7.922, 0.361, 21.241], [5.036, 5.674, 18.885], [11.368, 1.42, 16.936], [3.972, 7.594, 22.603], [2.782, 0.464, 21.174], [11.441, 7.563, 19.374], [2.388, 7.071, 21.395], [6.893, 9.015, 20.974], [1.356, 2.198, 20.529], [1.085, 5.268, 20.622], [1.93, 9.04, 21.51], [4.372, 9.634, 20.592], [1.901, 4.427, 15.35], [3.502, 8.579, 12.266], [4.172, 0.226, 14.455], [3.667, 2.713, 17.035], [9.16, 2.535, 14.885], [8.396, 1.537, 14.833], [6.066, 7.33, 15.427], [1.095, 8.892, 17.046], [11.381, 0.883, 15.148], [4.276, -0.04, 10.676], [2.733, 3.614, 12.581], [9.001, 7.427, 15.559], [6.215, 3.709, 19.265], [4.762, 3.904, 14.837], [3.516, 4.32, 16.137], [10.082, 8.851, 15.679], [4.334, 3.195, 13.121], [8.934, 5.3, 17.182], [4.792, 9.002, 14.821], [5.148, 9.174, 18.951], [5.802, 8.565, 15.48]]}, "run_times": ["melt and quench of 2 cells with the learned potential PET-MAD, 64 runs (165 atoms): 2,053 to 5,381 s each on 4 vCPUs (AMD EPYC, Intel Xeon).", "r²SCAN relaxation, 126 runs (165 atoms): 139 to 1,157 s each on 16 vCPUs (AMD EPYC, Intel Xeon).", "HSE06 single point, 4 runs (165 atoms): 400 to 751 s each on 16 vCPUs (AMD EPYC, Intel Xeon)."]}